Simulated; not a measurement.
{"film": "Ru", "face": "Ru(0001)", "precursor": "Ru(chd)(CO)3", "co_reactants": ["H2O"], "abbreviations": {"chd": "1,3-cyclohexadiene, C6H8", "C6H6": "benzene, C6H6"}, "about": "A calculated cycle of thermal atomic layer deposition (ALD), in growth on one face of the film itself, so it says nothing of nucleation on another material. Its values are calculated, and use a measurement only where they say so. The precursor and the process may never have been tried, and volatility wasn't calculated. * marks an adsorbed species, (g) a gas and (s) a solid. Formulas show which atoms are joined, and no multiple bonds.", "caveat": "In rev-vdW-DF2's tests of this slab with Cl, CO and an adatom, a finer k-mesh than the energies' moved an energy of adsorption by up to 0.01 eV (0.5%), a wider cell (where the site was the same) by 0.01 eV (0.6%), and more held layers by 0.07 eV (3.3%), where the percentages are of those energies' mean size.", "series": ["Thermal ALD on Ru(0001) with H2O, in which the metal's precursor changes", "Thermal ALD on Ru(0001) from Ru(chd)(CO)3, in which the co-reactant changes", "Thermal ALD from Ru(chd)(CO)3 and H2O, in which the film or its face changes"], "conditions": "Ru(chd)(CO)3 at 10 Pa for 2 s, then H2O at 100 Pa for 10 s, each followed by 5 s in vacuum.", "method": {"slab": "The slab was cut from the crystal at rev-vdW-DF2's lattice (a = 2.711, c = 4.276 Å), and is 6.4 Å thick, with its lowest 50% of atoms held.", "dft": "Plane-wave PAW DFT in our DFT code. Each adsorbed fragment and each step was calculated alone on a slab about 11 to 14 Å wide. Learned potentials proposed poses and paths, and rev-vdW-DF2 gave the structures and the adsorbates' harmonic vibrations. r²SCAN+rVV10, optB88-vdW and RPBE are single points on those. optB88-vdW is close kin to rev-vdW-DF2, so their agreement shows little. RPBE has no dispersion, and can leave a molecule unbound on those structures, which acts as a false barrier to its landing, so its kinetics means little for bulky precursors.", "network": "The steps were listed by rule: the loss of each ligand, the scissions of small fragments, chosen transfers of H and of ligands, and the ways to volatile products. A step outside that list may be faster. A metal complex or silane that any of our cycles doses is taken only in the pose in which it lands, even where a step makes it on the face. Some have a form that is lower by 0.2 to about 2 eV, so such a step can be far too slow. A larger ligand breaks down only by the one or two routes that a rough search with the learned potential PET-MAD found easiest, and takes H in one order. That choice matters: for one Ru precursor, adding other cycles' carbon fragments cut the growth 7 to 600 times, and the precursor's own deposition thousands of times.", "rates": "Harmonic transition-state theory, on the adsorbates' own modes less a saddle's lowest, with those under 50 cm⁻¹ raised to that, and ideal gases with their full entropy. There's no tunnelling, and equivalent paths count once. Diffusion and a molecule's landing in its adsorbed state are assumed to have no barrier. An atom joins or leaves a solid, with no barrier, as a bare adatom. On a flat face a lone one usually lies well above the solid, so the last ligand may leave more easily at a real step or island. A metal atom can also do so with one of the face's O, as at a kink, and in a further run with one halogen. Either can give etching, which may or may not be real. Where DFT's layers of a compound film's own elements, or of Al or Zn, gather into islands, atoms also pass straight between those and the solids, which can speed etching as well as growth, though a step's values are a lone adatom's. Other atoms first have to leave theirs.", "simulation": "Our own mean-field rate equations, with 15 sites a nm² and nothing fitted to measurements, ran from the clean face for up to 100 cycles. Residues can go on building up for thousands, so even a growth that isn't marked as still changing may later fall, or stop. By-products never return, one with a metal, Si or B but no C or H leaves no faster than its vapour pressure in that functional allows (where it isn't also a reactant, and the calculated solids and 100 Pa of O2 can make it up; RPBE's is often many powers of ten above the others', and can give false etching), and the face keeps its structure. In a cycle, residues stay on top and block the face, and a solid that their chemical potentials favour is only noted. The precursor was also run by itself, on the steps that all its cycles on this face share, and once more with its metal's carbides, nitrides, oxides and phosphides free to grow and one atomic layer of the film within reach. Any carbon of its own can also become graphite, with no barrier, in a third such run, and in no other. In those three its own O, and its N except on a nitride, are crowded as its other fragments are. No other solid has a surface of its own, so the model can miss the growth of an oxide that ends a real window. The cycles ended sooner only where they repeated exactly, or were very slow to integrate. Any others are marked as still changing if their deposit varied by over 5% plus 0.005 atoms a nm² in the last 30, unless they swing. A swing's mean can depend on the time steps. Bare foreign adatoms that are under 1e-20 a site name no solid, unless the face also holds islands of them, or bare carbon chains.", "crowding": "A fragment's binding weakens as in DFT's layers of it, or of one with the same two or more atoms other than H, and steeply beyond the densest, which a small cell can make too sharp for a large ligand. Any other, and NH3, is raised by the layer's spreading pressure times its van der Waals footprint, and if it's volatile by at most its binding. Any attraction in DFT's layers is left out, unless single atoms gather into islands. A gas with a calculated vapour pressure counts as volatile above 1e-4 Pa, a sharp switch that can itself start or stop the growth. Only this cycle's own layers lend their curves, so another cycle on this face may crowd the same fragment differently. A molecule that may lie on top of the layer takes almost no room, so one that evaporates slowly can pile up past a layer. A metal complex's saddle is raised as its reactants are, and any other by the mean of its two sides. There are no hydrogen bonds between unlike species, so NH3 and H2O are hindered too much. In 5678 of our rev-vdW-DF2 calculations of a fragment or a saddle in a layer of another, made after this rule was chosen, the mean rise was 0.52 eV, and 0.80 eV by this rule, whose mean error was 0.50 eV (77% of the rises' mean size). 40% of those layers were of O, CO, Cl or F, and 75% on pure metals. A full layer can jam, since a step's products need their whole size in it, which can give a false lack of growth. Growth can be very sensitive to those sizes: making one residue 7% smaller cut one cycle's a hundredfold, and giving fragments that differ only in H their own sizes, in place of one, moved some onsets by over 200 K, in several functionals alike. The model also assumes that H crowds only H, that bare metal atoms crowd only each other, that a co-reactant's own O, N, halogen, Si, B, Al or Zn species crowd only each other (but for O beside a halide or oxide precursor), and that all the rest crowd each other. In DFT's layers those groups do crowd each other. The assumption stands in for a real layer's defects and for reactions on top of it, so the groups' amounts can add up to more than a real face holds. One further run has a single group. Where a layer was calculated in two cells, and its lone fragment binds more strongly in the wider one than in the narrower, that gain is left out, as is any smaller repulsion."}, "checks_against_measurements": ["This model missed our pass mark against published processes (70% of each outcome right, and temperatures within 50 K, better than guessing their median and 75% in order). So did an earlier version, whose cases guided its changes. It ran at its own doses, on flat faces, and is fitted to no case, but wasn't built blind to any. Growth counted, self-limited or not, at any temperature that the paper tried, unless one foreign solid stayed favoured. The figures are rev-vdW-DF2's. Its new cases are too few for a pass. Of 6 processes that grew the metal, it grew it in 3, but all of those are just old cases with one more dose. In 6 that grew an oxide or a nitride, it grew no metal, but nothing else either. For 7 precursors, its temperatures of decomposition were a mean 219 K from the published ones (42% of the absolute temperature; +162 K with its sign), or 120 K (23%; +40 K) if their carbon can become graphite, against 85 K for guessing their median. Many of the published ones are only upper bounds, and one is disputed. On the old cases, which are no test of the changes, it grew the metal in 19 of the 24 that did (RPBE in 4, and rev-vdW-DF2 in 2 if every adsorbate crowds every other), and wrongly in 3 of the 11 that didn't. It was off by 78 K (16%; +58 K) in 18 lowest reported temperatures of growth, against 47 K for guessing, and by 267 K (50%; +255 K) in 8 of decomposition, or 126 K (24%; +37 K) with graphite, against 86 K. Temperatures outside 50 to 650 °C count as those ends, and without graphite 9 of the 15 precursors didn't decompose below 650 °C. Most of the processes that grew the metal burn the ligands of Ru, Rh or Ir, and none confirms the model's growth from a chloride, or of a silicide or an aluminide.", "Against the tabulated enthalpies of 26 whole reactions of 12 precursors (halides, carbonyls and RuO₄), for each molecule of precursor, the mean absolute error was 1.57 eV (47% of the mean size) in rev-vdW-DF2, 1.59 (47%) in r²SCAN+rVV10, 1.94 (57%) in optB88-vdW and 1.76 (52%) in RPBE. Every one was too far uphill in every method, so the methods' spread doesn't show this error. VASP repeated three of them in all but RPBE, and was a further 0.05 to 0.36 eV uphill (2% to 13% of the error). In rev-vdW-DF2, 93 differences between them of over 0.3 eV (5.1 on average) were 15% off, and 95% had the right sign. So rev-vdW-DF2 missed our pass mark (0.5 eV and 15%). For 3 that burn two precursors' ligands, the mean absolute error was 5.53 eV (8.9% of the mean size) in rev-vdW-DF2, 4.46 (7.1%) in r²SCAN+rVV10, 5.67 (9.1%) in optB88-vdW and 4.88 (7.8%) in RPBE. So rev-vdW-DF2 missed our pass mark (the same).", "Against 15 barriers of small molecules on Ru, Rh, Ir and NiAl, derived from measurements (three are those of functionals that match molecular beams, one of them RPBE), the mean absolute error was 0.41 eV (46% of the mean size) in rev-vdW-DF2, 0.50 (55%) in r²SCAN+rVV10, 0.35 (39%) in optB88-vdW and 0.16 (18%) in RPBE. On average rev-vdW-DF2 put the 7 from the gas 0.56 eV (77%) too low, the 5 splittings on the surface 0.29 eV (31%) too low and the 3 recombinations 0.28 eV (22%) too high. In rev-vdW-DF2, 29 differences between them of over 0.2 eV (0.87 on average) were 58% off, and 86% had the right sign. So rev-vdW-DF2 missed our pass mark (0.2 eV and 25%, with differences under 50% off and 85% right in sign). RPBE met it. Trends between faces are barely tested. No measured case had a halogen, a precursor or a large ligand, or was on Mo or a silicide.", "Against 9 binding energies of H, O and small molecules on Ru, Rh and Ir, derived from measurements, the mean absolute error was 0.33 eV (29% of the mean size) in rev-vdW-DF2, 0.49 (43%) in r²SCAN+rVV10, 0.33 (29%) in optB88-vdW and 0.29 (25%) in RPBE. In rev-vdW-DF2, all of them were too strong. RPBE's error is mostly that of NH₃ and two alkanes, which it binds too weakly or not at all. In rev-vdW-DF2, 7 differences between them of over 0.2 eV (0.61 on average) were 25% off, and 100% had the right sign. So rev-vdW-DF2 missed our pass mark (0.2 eV and 25%, with differences under 50% off and 85% right in sign). Trends between faces are barely tested. No measured case had a halogen, a precursor or a large ligand, or was on Mo or a compound."], "this_network": {"fragments": 70, "steps": {"with a saddle": 91, "with no saddle on their lowest proposed path": 2, "with an estimated top": 3}, "layers": 11}, "how_steps_are_given": "Each functional's list is the reaction energy and the barrier (electronic, in eV), and log10 of the rate constant per second at 200, 300 and 400 °C. All are for the bare face, and count from reactants that lie apart, so crowding changes them. A rate is the constant times each reactant's coverage, and a landing's is for one site at its dose's pressure. The bonds and the prefactor are rev-vdW-DF2's, and the prefactor goes with the electronic barrier at 300 °C. The lists of fastest steps rank only scissions, chosen transfers and desorption, and not additions or most other reverse steps, which may be faster.", "cycle": {"simulation": "rev-vdW-DF2's at 100 °C", "outcome": "unlimited growth, with solid C favoured", "its last cycle's balance for each Ru atom, to two figures, without traces but with side reactions, which an endless supply of gas can make huge": "Ru(chd)(CO)3(g) + 0.054 H2O(g) → Ru(s) + C6H6(g) + 0.054 CO2(g) + 3 CO(g) + 1.1 H2(g)", "doubt": "For its gases to leave at 100 °C, the model's crowding has to weaken their binding: C6H6's by at least 1.2 eV. On a real face they may stay, or react in another way.", "route": "One closed route along that cycle's net flows, for one unit of Ru. Others run beside it, so its net reaction needn't be the balance. On balance this route takes up no H2O.", "net": {"reaction": "Ru(chd)(CO)3(g) → Ru(s) + C6H6(g) + 3 CO(g) + H2(g)", "electronic energy, and free energy at 200, 300 and 400 °C with each gas at 1 bar, in eV": {"rev-vdW-DF2": [2.6, -0.44, -0.99, -1.54], "r²SCAN+rVV10": [2.89, -0.15, -0.7, -1.25], "optB88-vdW": [2.48, -0.57, -1.12, -1.66], "RPBE": [2.16, -0.88, -1.43, -1.98]}, "agreement": "The functionals agree on the sign at 300 °C, where they differ by up to 0.73 eV, or 69% of its mean size.", "by_other_methods": {"about": "Enthalpy at 298 K, partly from measurement. The gases and the solid's free atoms are in each method, in Gaussians, with rev-vdW-DF2's vibrations. The atoms condense by their elements' measured enthalpies of sublimation (CRC Handbook, 2000), and a compound forms from its elements in rev-vdW-DF2. It has no spin–orbit coupling, whose lowering of a heavy atom would put deposition further downhill. No rate or simulation uses it. Against the tabulated enthalpies of 12 reductions of gaseous halides and oxides by H₂, the mean absolute error was 0.46 eV (20% of the mean size) in ωB97M-V, 0.55 (23%) in ωB97M(2) and 0.35 (15%) in CCSD(T). So ωB97M-V missed our pass mark (0.5 eV and 15%). On the 26 reactions by which the slabs' methods were checked, the mean absolute error was 0.72 eV (21% of the mean size) in ωB97M-V, 0.85 (25%) in ωB97M(2) and 0.32 (9.4%) in CCSD(T). On the 3 that burn ligands, the mean absolute error was 1.68 eV (2.7% of the mean size) in ωB97M-V, 1.68 (2.7%) in ωB97M(2) and 0.32 (2.1%) in CCSD(T) (on the 1 that gave a value). No scored case had Rh or Ir.", "enthalpy_at_25_°C_eV": {"CCSD(T)": 1.58, "ωB97M-V": 1.03, "ωB97M(2)": 2.01}}}, "doses": [{"dose": "Ru(chd)(CO)3", "sum": "Ru(chd)(CO)3(g) → Ru(s) + C6H6(g) + 3 CO(g) + H2(g)", "steps": [{"step": "Ru(chd)(CO)3(g) → Ru(chd)(CO)3*", "rev-vdW-DF2": [-3.74, 0.0, 3.7, 3.7, 3.6], "r²SCAN+rVV10": [-4.39, 0.0, 3.7, 3.7, 3.6], "optB88-vdW": [-3.45, 0.0, 3.7, 3.7, 3.6], "RPBE": [-1.2, 0.0, 3.7, 3.7, 3.6]}, {"step": "Ru(chd)(CO)3* → Ru(cyclo[CH2CHCHCHCHCH])(CO)3* + H*", "rev-vdW-DF2": [-0.33, 0.54, 10.2, 10.9, 11.4], "r²SCAN+rVV10": [-0.39, 0.52, 10.5, 11.1, 11.6], "optB88-vdW": [-0.27, 0.59, 9.7, 10.5, 11.0], "RPBE": [0.07, 0.92, 6.2, 7.6, 8.6], "bonds_at_the_saddle": "C–H 1.42 Å", "log10_prefactor": 15.7}, {"step": "Ru(cyclo[CH2CHCHCHCHCH])(CO)3* → Ru(CO)3* + cyclo[CH2CHCHCHCHCH]*", "rev-vdW-DF2": [-1.02, 0.12, 12.1, 12.3, 12.5], "r²SCAN+rVV10": [-1.06, 0.16, 11.7, 12.0, 12.2], "optB88-vdW": [-1.04, 0.0, 13.0, 13.1, 13.1], "RPBE": [-1.02, 0.01, 13.0, 13.1, 13.1], "bonds_at_the_saddle": "Ru–C 2.49 Å", "log10_prefactor": 13.4}, {"step": "cyclo[CH2CHCHCHCHCH]* → C6H6* + H*", "rev-vdW-DF2": [-0.62, 0.47, 9.4, 10.1, 10.6], "r²SCAN+rVV10": [-0.7, 0.51, 9.0, 9.8, 10.3], "optB88-vdW": [-0.53, 0.53, 8.7, 9.5, 10.1], "RPBE": [-0.48, 0.55, 8.5, 9.4, 10.0], "bonds_at_the_saddle": "C–H 1.60 Å", "log10_prefactor": 14.2}, {"step": "C6H6* → C6H6(g)", "rev-vdW-DF2": [2.45, 2.45, -9.6, -5.1, -1.9], "r²SCAN+rVV10": [2.83, 2.83, -13.7, -8.5, -4.8], "optB88-vdW": [2.2, 2.2, -7.0, -2.9, -0.1], "RPBE": [0.64, 0.64, 9.6, 10.8, 11.6], "log10_prefactor": 16.4}, {"step": "Ru(CO)3* → Ru(CO)2* + CO*", "note": "Its top isn't a converged saddle, but is held where a learned potential's was.", "rev-vdW-DF2": [-0.11, 0.21, 11.0, 11.3, 11.6], "r²SCAN+rVV10": [-0.18, 0.24, 10.7, 11.1, 11.4], "optB88-vdW": [-0.08, 0.23, 10.8, 11.2, 11.5], "RPBE": [-0.05, 0.26, 10.4, 10.9, 11.2], "log10_prefactor": 13.2}, {"step": "Ru(CO)2* → Ru(CO)* + CO*", "rev-vdW-DF2": [0.18, 0.41, 9.1, 9.9, 10.5], "r²SCAN+rVV10": [0.25, 0.51, 8.0, 9.0, 9.7], "optB88-vdW": [0.07, 0.33, 10.0, 10.6, 11.1], "RPBE": [-0.23, 0.13, 12.1, 12.4, 12.6], "bonds_at_the_saddle": "Ru–O 3.27 Å", "log10_prefactor": 13.5}, {"step": "Ru(CO)* → Ru* + CO*", "rev-vdW-DF2": [-0.19, 0.27, 10.0, 10.5, 10.9], "r²SCAN+rVV10": [-0.21, 0.27, 9.9, 10.5, 10.8], "optB88-vdW": [-0.22, 0.26, 10.1, 10.5, 10.9], "RPBE": [-0.22, 0.31, 9.6, 10.2, 10.6], "bonds_at_the_saddle": "Ru–C 2.84 Å", "log10_prefactor": 12.9}, {"step": "CO* → CO(g)", "times": "3", "rev-vdW-DF2": [2.03, 2.03, -5.3, -1.7, 0.8], "r²SCAN+rVV10": [2.22, 2.22, -7.3, -3.4, -0.6], "optB88-vdW": [1.99, 1.99, -4.8, -1.3, 1.1], "RPBE": [1.65, 1.65, -1.2, 1.7, 3.7], "log10_prefactor": 16.2}, {"step": "2 H* → H2*, with no saddle by assumption", "note": "Many starts of H2* fell apart as they relaxed on the learned potential PET-MAD, so the simulation lets it split and rejoin with no saddle, beside any path that has one. DFT didn't test that.", "reaction_energy_eV": {"rev-vdW-DF2": 0.71, "r²SCAN+rVV10": 0.77, "optB88-vdW": 0.67, "RPBE": 0.66}}, {"step": "H2* → H2(g)", "rev-vdW-DF2": [0.52, 0.52, 9.1, 9.9, 10.5], "r²SCAN+rVV10": [0.69, 0.69, 7.3, 8.5, 9.3], "optB88-vdW": [0.44, 0.44, 9.9, 10.6, 11.1], "RPBE": [0.28, 0.28, 11.6, 12.0, 12.3], "log10_prefactor": 14.5}, {"step": "Ru* → Ru(s)", "reaction_energy_eV": {"rev-vdW-DF2": -1.34, "r²SCAN+rVV10": -1.37, "optB88-vdW": -1.26, "RPBE": -1.24}}]}]}, "competing_reactions": {"fastest_steps_of_each_reactant_and_ligand": {"Ru(chd)(CO)3*": [{"step": "Ru(chd)(CO)3* → Ru(chd)(CO)2* + CO*", "rev-vdW-DF2": [-0.52, 0.2, 11.0, 11.4, 11.7], "r²SCAN+rVV10": [-0.49, 0.23, 10.7, 11.2, 11.5], "optB88-vdW": [-0.64, 0.11, 12.0, 12.2, 12.4], "RPBE": [-0.77, 0.14, 11.6, 11.9, 12.1], "bonds_at_the_saddle": "Ru–C 2.72 Å", "log10_prefactor": 13.2}, {"step": "Ru(chd)(CO)3* → Ru(cyclo[CH2CHCHCHCHCH])(CO)3* + H*", "values": "as above"}, {"step": "Ru(chd)(CO)3* → Ru(CO)3* + chd*", "note": "Its top isn't a converged saddle, but is held where a learned potential's was.", "rev-vdW-DF2": [-0.57, 1.55, -2.1, 0.7, 2.6], "r²SCAN+rVV10": [-0.62, 1.54, -2.0, 0.8, 2.7], "optB88-vdW": [-0.6, 1.49, -1.4, 1.2, 3.1], "RPBE": [-0.31, 1.98, -6.7, -3.1, -0.6], "log10_prefactor": 14.3}, {"step": "Ru(chd)(CO)3* → Ru(chd)(CO)3(g)", "rev-vdW-DF2": [3.74, 3.74, -19.1, -12.2, -7.3], "r²SCAN+rVV10": [4.39, 4.39, -26.0, -17.9, -12.2], "optB88-vdW": [3.45, 3.45, -16.0, -9.6, -5.2], "RPBE": [1.2, 1.2, 8.0, 10.2, 11.7], "log10_prefactor": 20.7}], "H2O*": [{"step": "H2O* → H2O(g)", "rev-vdW-DF2": [0.61, 0.61, 9.0, 9.9, 10.6], "r²SCAN+rVV10": [0.74, 0.74, 7.6, 8.8, 9.6], "optB88-vdW": [0.61, 0.61, 9.0, 10.0, 10.6], "RPBE": [0.17, 0.17, 13.0, 13.1, 13.1], "log10_prefactor": 15.3}, {"step": "H2O* + O* → 2 OH*", "rev-vdW-DF2": [0.2, 0.53, 7.3, 8.0, 8.6], "r²SCAN+rVV10": [0.18, 0.61, 6.5, 7.4, 8.0], "optB88-vdW": [0.21, 0.54, 7.2, 8.0, 8.6], "RPBE": [0.39, 0.57, 6.9, 7.7, 8.3], "bonds_at_the_saddle": "O–H 1.30 Å, H–O 1.16 Å", "log10_prefactor": 12.7}, {"step": "H2O* → OH* + H*", "rev-vdW-DF2": [-0.53, 0.81, 5.6, 6.7, 7.6], "r²SCAN+rVV10": [-0.62, 0.87, 4.9, 6.2, 7.1], "optB88-vdW": [-0.49, 0.84, 5.3, 6.5, 7.3], "RPBE": [-0.28, 0.89, 4.7, 6.0, 6.9], "bonds_at_the_saddle": "O–H 1.45 Å", "log10_prefactor": 13.8}], "chd*": [{"step": "chd* → cyclo[CH2CHCHCHCHCH]* + H*", "rev-vdW-DF2": [-0.78, 0.02, 13.0, 13.1, 13.1], "r²SCAN+rVV10": [-0.83, 0.02, 13.0, 13.1, 13.1], "optB88-vdW": [-0.72, 0.09, 13.0, 13.1, 13.1], "RPBE": [-0.64, 0.1, 12.9, 12.9, 13.0], "bonds_at_the_saddle": "C–H 1.39 Å", "log10_prefactor": 13.2}, {"step": "chd* → chd(g)", "rev-vdW-DF2": [2.48, 2.48, -8.4, -3.8, -0.6], "r²SCAN+rVV10": [2.89, 2.89, -12.8, -7.4, -3.7], "optB88-vdW": [2.29, 2.29, -6.4, -2.1, 0.8], "RPBE": [0.72, 0.72, 10.3, 11.7, 12.6], "log10_prefactor": 18.0}], "CO*": [{"step": "CO* → CO(g)", "values": "as above"}, {"step": "CO* → C* + O*", "rev-vdW-DF2": [-0.25, 2.03, -8.7, -5.1, -2.5], "r²SCAN+rVV10": [-0.44, 2.07, -9.1, -5.4, -2.8], "optB88-vdW": [-0.18, 2.13, -9.8, -5.9, -3.2], "RPBE": [0.21, 2.42, -12.9, -8.5, -5.4], "bonds_at_the_saddle": "C–O 1.77 Å", "log10_prefactor": 12.8}]}, "the_precursor_alone": {"about": "One dose and purge of the precursor on the clean face at 400 °C, in rev-vdW-DF2's simulation.", "gases_given_off_less_taken_up_per_nm2": {"CO(g)": 370000, "H2(g)": 120000, "Ru(chd)(CO)3(g)": -120000, "C6H6(g)": 120000, "chd(g)": 2.4}, "left_on_each_nm2": {"CCHC*": 0.75, "C2*": 0.13}, "one_of_its_routes": "Ru(chd)(CO)3(g) → Ru(s) + C6H6(g) + 3 CO(g) + H2(g)", "steps": [{"step": "Ru(chd)(CO)3(g) → Ru(chd)(CO)3*", "values": "as above"}, {"step": "Ru(chd)(CO)3* → Ru(cyclo[CH2CHCHCHCHCH])(CO)3* + H*", "values": "as above"}, {"step": "Ru(cyclo[CH2CHCHCHCHCH])(CO)3* → Ru(CO)3* + cyclo[CH2CHCHCHCHCH]*", "values": "as above"}, {"step": "cyclo[CH2CHCHCHCHCH]* → C6H6* + H*", "values": "as above"}, {"step": "C6H6* → C6H6(g)", "values": "as above"}, {"step": "Ru(CO)3* → Ru(CO)2* + CO*", "values": "as above"}, {"step": "Ru(CO)2* → Ru(CO)* + CO*", "values": "as above"}, {"step": "Ru(CO)* → Ru* + CO*", "values": "as above"}, {"step": "CO* → CO(g)", "times": "3", "values": "as above"}, {"step": "2 H* → H2*", "rev-vdW-DF2": [0.71, 0.75, 5.9, 7.5, 8.5], "r²SCAN+rVV10": [0.77, 0.79, 5.4, 7.0, 8.2], "optB88-vdW": [0.67, 0.72, 6.4, 7.9, 8.9], "RPBE": [0.66, 0.7, 6.5, 7.9, 9.0], "bonds_at_the_saddle": "H–H 1.18 Å", "log10_prefactor": 14.1}, {"step": "H2* → H2(g)", "values": "as above"}, {"step": "Ru* → Ru(s)", "values": "as above"}]}, "by_thermodynamics": {"about": "Each reactant's most favourable overall reaction by itself or with the film, whatever its rate, among the calculated solids and this network's gases, by rev-vdW-DF2's free energy at 300 °C.", "Ru(chd)(CO)3": {"reaction": "Ru(chd)(CO)3(g) → Ru(s) + 11/2 C(s) + 3/2 CO2(g) + 2 CH4(g)", "electronic energy, and free energy at 200, 300 and 400 °C with each gas at 1 bar, in eV": {"rev-vdW-DF2": [-3.62, -4.99, -5.26, -5.51], "r²SCAN+rVV10": [-3.72, -5.1, -5.36, -5.61], "optB88-vdW": [-3.59, -4.96, -5.23, -5.48], "RPBE": [-2.92, -4.29, -4.55, -4.81]}, "agreement": "The functionals agree on the sign at 300 °C, where they differ by up to 0.81 eV, or 16% of its mean size."}, "H2O": "none"}, "decomposition_in_the_gas": {"method": "Single points in Gaussian bases in our DFT code, on PBE0-D3(BJ) structures, for the single steps that a search with the learned potential OrbMol-v2 found likeliest. Saddles have transition-state theory's rates, and bonds that break without one a ceiling, from rejoining at every collision. The rates are for 10 Pa of the vapour in 100 Pa of N2, and are forward ones alone, so less is lost where the products rejoin. Surfaces, chains and routes of several steps aren't counted, and can be far faster. Against 5 measured rates of silanes' and aluminium alkyls' eliminations at high pressure, the rates were off by a mean factor of 18.1 in ωB97M-V, 19.8 in PBE0-D3(BJ) and 86.0 in r²SCAN-D4. As free-energy barriers, in ωB97M-V, 8 differences between them of over 0.2 eV (0.68 on average) were 29% off, and 100% had the right sign. So ωB97M-V missed our pass mark (tenfold, with differences under 50% off and 85% right in sign). No transition metal's rate was checked, nor the slowing at low pressure. These rates aren't in the simulation.", "Ru(chd)(CO)3": {"fastest_at_400_°C": "Ru(chd)(CO)3 → Ru(chd)(CO)2 + CO", "doubts": ["A cyclic diene can pass its hydrogens to the metal and on to another ligand, or lose them as H2, in several steps, which the total lacks."], "log10 of a ceiling on the calculated channels' forward rate per second at 200, 300 and 400 °C": {"ωB97M-V": [0.9, 4.0, 5.7], "PBE0-D3(BJ)": [-1.1, 2.3, 4.6], "r²SCAN-D4": [-1.6, 1.9, 4.3], "ωB97M(2)": [-0.6, 2.7, 4.9], "CCSD(T)": [0.6, 3.7, 5.6]}}, "H2O": {"fastest_at_400_°C": "H2O → OH + H", "log10 of a ceiling on the calculated channels' forward rate per second at 200, 300 and 400 °C": {"ωB97M-V": [-45.4, -36.0, -29.4], "PBE0-D3(BJ)": [-44.1, -35.0, -28.5], "r²SCAN-D4": [-44.1, -34.9, -28.5], "ωB97M(2)": [-45.7, -36.3, -29.6], "CCSD(T)": [-45.7, -36.3, -29.6]}}}}, "simulated_growth": {"about": "Simulated every 25 °C. Growth is the metal's atoms a nm² in the last cycle, and counts from 0.15. It's unlimited, as in chemical vapour deposition, if it's over 30 or if a dose of the precursor by itself still deposits over a quarter as much after 200 to 1,900 s of it, on the shared steps, which lack any traps or routes that this cycle's add. That deposit may then still be changing, by tenfold or more. What one reactant deposits otherwise is named at about that share, and etching is a net loss of the metal. Such rates assume an endless supply of gas. Self-limited growth needn't be saturated, since the cycle may clear the residues that stop a reactant by itself. A window is where growth is self-limited, the metal's share of the deposit is within 9 at.% of the film's, the precursor doesn't go on depositing with its residues, and no foreign solid is named. One is named only if it's favoured at the end of every dose (in unlimited growth, of the precursor's), among the elements and the incomplete set of compounds, nearly all binary, that were calculated. The face also has to hold over one atom a nm² of each of its foreign elements, even if only in whole ligands, so a solid may be favoured within a window too. Of several, the one that gains most for each of its atoms is named, though another may be more stable. Where the cycles swing, and no solid passes that test in all of them, one that passes it in over half of them is named. All four functionals put every checked deposition from a halide, a carbonyl or RuO4 too far uphill, by about half of its enthalpy's mean size, so a lack of growth, or etching, may be false even where they agree.", "doubt": "The precursor's carbon has no sink in the model's main runs, so any that stays shuts the face, and limits the growth by assumption. A lack of deposition by the precursor alone, or a window's upper end, is therefore no sign that it's stable. In the other limit, if its carbon can also become graphite with no barrier, which may be too easy, the precursor alone first goes on depositing at 100 °C in rev-vdW-DF2. Only bare C atoms and chains become graphite, so any other fragments can jam the face, and delay that by over 100 K.", "rev-vdW-DF2": {"outcomes": {"50 to 75 °C": "no growth of Ru", "100 to 525 °C": "unlimited growth, with solid C favoured", "550 to 600 °C": "unlimited growth, with solid C favoured; the precursor by itself deposits more if its residues can form RuC (which is unstable to its elements at 300 °C, and so stands for an impure film)", "625 to 650 °C": "unlimited growth, with solid C favoured"}, "°C": [100, 200, 250, 300, 350, 400], "Ru in a cycle": [0.87, 43, 950, 11000, 74000, 130000, 120000], "Ru from the precursor alone, with no sink for its carbon": [0.81, 42, 960, 100000], "Ru from the precursor alone, if its residues can form solids, and its carbon graphite, with no barrier": [0.81, 42, 960, 11000, 76000, 130000, 120000], "C left in broken ligands by its first dose": [0, 0, 0, 0.075, 0.91, 4.7, 11], "at_75_°C_where_the_cycles_give_no_growth": {"left_on_each_nm2": {"CO*": 12, "O*": 7.9, "H*": 3.9}, "most_limiting_step": "CO* → CO(g), in the dose and purge of Ru(chd)(CO)3. Its barrier on the bare face is 2.03 eV. Made ten times faster both ways, it raises the growth a few cycles later from 0.081 to 0.5, the most of 10 tried that pile up no residue. Over the last 20 of 200 more cycles the mean growth is 0.5 with that haste, and 0.081 without."}}, "r²SCAN+rVV10": {"outcomes": {"50 to 75 °C": "no growth of Ru", "100 °C": "unlimited growth", "125 to 575 °C": "unlimited growth, with solid C favoured", "600 to 650 °C": "unlimited growth, with solid C favoured; the precursor by itself deposits more if its residues can form RuC (which is unstable to its elements at 300 °C, and so stands for an impure film)"}, "°C": [100, 200, 250, 300, 350, 400], "Ru in a cycle": [0.19, 7.0, 190, 2700, 24000, 120000, 120000], "Ru from the precursor alone, with no sink for its carbon": [0.19, 6.9, 190, 2700, 5500, 12000, 57000], "Ru from the precursor alone, if its residues can form solids, and its carbon graphite, with no barrier": [0.19, 6.9, 190, 2800, 25000, 120000, 120000], "C left in broken ligands by its first dose": [0, 0, 0, 0.014, 0.17, 1.1, 3.9], "at_75_°C_where_the_cycles_give_no_growth": {"left_on_each_nm2": {"CO*": 12, "O*": 8.0}, "most_limiting_step": "CO* → CO(g), in the dose and purge of Ru(chd)(CO)3. Its barrier on the bare face is 2.22 eV. Made ten times faster both ways, it raises the growth a few cycles later from 0.042 to 0.23, the most of 7 tried that pile up no residue. Over the last 20 of 200 more cycles the mean growth is 0.23 with that haste, and 0.042 without."}}, "optB88-vdW": {"outcomes": {"50 °C": "no growth of Ru", "75 to 100 °C": "unlimited growth", "125 to 550 °C": "unlimited growth, with solid C favoured", "575 to 600 °C": "unlimited growth, with solid C favoured; the precursor by itself deposits more if its residues can form RuC (which is unstable to its elements at 300 °C, and so stands for an impure film)", "625 to 650 °C": "unlimited growth, with solid C favoured"}, "°C": [100, 200, 250, 300, 350, 400], "Ru in a cycle": [2.5, 100, 1900, 18000, 84000, 130000, 120000], "Ru from the precursor alone, with no sink for its carbon": [2.4, 100, 1900, 18000], "Ru from the precursor alone, if its residues can form solids, and its carbon graphite, with no barrier": [2.4, 100, 1900, 19000, 89000, 130000, 120000], "C left in broken ligands by its first dose": [0, 0, 0, 6.3, 15], "at_50_°C_where_the_cycles_give_no_growth": {"left_on_each_nm2": {"CO*": 12, "O*": 7.2}, "most_limiting_step": "CO* → CO(g), in the dose and purge of Ru(chd)(CO)3. Its barrier on the bare face is 1.99 eV. Made ten times faster both ways, it raises the growth a few cycles later from 0.019 to 0.13, the most of 1 tried that pile up no residue. Over the last 20 of 200 more cycles the mean growth is 0.12 with that haste, and 0.019 without."}}, "RPBE": {"°C": [100, 200, 250, 300, 350, 400], "Ru in a cycle": [900, 2800, 16000], "Ru from the precursor alone, with no sink for its carbon": [900, 2700, 450, 110], "Ru from the precursor alone, if its residues can form solids, and its carbon graphite, with no barrier": [900, 2900, 7600, 12000], "C left in broken ligands by its first dose": [0, 0, 0, 0, 0.017, 0.49], "at_75_°C_where_the_cycles_give_no_growth": {"most_limiting_step": "CO* → CO(g), in the dose and purge of Ru(chd)(CO)3. Its barrier on the bare face is 1.65 eV. Made ten times faster both ways, it raises the growth a few cycles later from 0.11 to 0.47, the most of 8 tried that pile up no residue. Over the last 20 of 200 more cycles the mean growth is 0.49 with that haste, and 0.11 without."}}, "rev-vdW-DF2, if every adsorbate crowds every other": {"50 to 75 °C": "no growth of Ru", "100 to 125 °C": "unlimited growth", "150 to 225 °C": "unlimited growth, with solid C favoured", "250 to 350 °C": "unlimited growth", "375 °C": "no growth of Ru, with solid RuO2 favoured", "400 to 425 °C": "unlimited growth, with solid C favoured", "450 to 500 °C": "no growth of Ru, with solid RuO2 favoured", "525 to 550 °C": "unlimited growth, with solid C favoured", "575 °C": "no growth of Ru, with solid RuO2 favoured; the precursor by itself deposits more if its residues can form RuC (which is unstable to its elements at 300 °C, and so stands for an impure film)", "600 °C": "no growth of Ru; the precursor by itself deposits more if its residues can form RuC (which is unstable to its elements at 300 °C, and so stands for an impure film)", "625 to 650 °C": "no growth of Ru"}}, "one_simulated_cycle": {"about": "Cycle 23 of rev-vdW-DF2's simulation at 100 °C, on each nm². Only the largest amounts are given.", "doses": [{"dose": "Ru(chd)(CO)3", "gases_given_off_less_taken_up": {"CO(g)": 2.6, "Ru(chd)(CO)3(g)": -0.87, "C6H6(g)": 0.87, "H2(g)": 0.53, "CO2(g)": 0.038}, "left_after_its_purge": {"CO*": 12, "O*": 7.9, "H*": 3.6}}, {"dose": "H2O", "gases_given_off_less_taken_up": {"H2(g)": 0.39, "H2O(g)": -0.047, "CO2(g)": 0.0094}, "left_after_its_purge": {"CO*": 12, "O*": 7.9, "H*": 2.9}}]}, "simulated_window_up_to_400_°C": {"rev-vdW-DF2": "none", "r²SCAN+rVV10": "none", "optB88-vdW": "none", "RPBE": "none", "agreement": "No functional has one.", "rev-vdW-DF2, if every adsorbate crowds every other": "none"}}